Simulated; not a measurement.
{"formula": "ZrRuAu2", "space_group": "P4/mmm", "property": "electric field gradients and quadrupole couplings", "method": {"name": "r²SCAN", "program": "dft", "known_error": "These runs use's own PAW data, which differ from the ground state's."}, "notes": ["The gradients are for atoms at rest. Vzz is the tensor's principal value of largest size. A coupling is the size of eQVzz/h, for the isotope's tabulated quadrupole moment Q (Stone, IAEA, INDC(NDS)-0833, 2021).", "Spin–orbit coupling is left out, which can move the gradients at and beside Au. In our tests it moved some heavy elements' by next to nothing, and Bi's in Bi₂Se₃ by over half."], "caution": "Some of these results are doubtful; see the notes after them.", "structure": {"cell": {"a": 3.924, "c": 4.386}, "sites": [["Zr", "1a", 0, 0, 0], ["Ru", "1c", 0.5, 0.5, 0], ["Au", "2e", 0, 0.5, 0.5]], "relaxed_in": "r²SCAN", "starting_structure": "a calculated one from the Alexandria database"}, "values": {"sites": {"Zr": {"Vzz_1e21_V_per_m2": 1.63, "asymmetry": 0.0, "isotope": "91Zr", "quadrupole_coupling_size_MHz": 6.94, "highest_NQR_line_MHz": 2.08}, "Ru": {"Vzz_1e21_V_per_m2": -6.71, "asymmetry": 0.0, "isotope": "101Ru", "quadrupole_coupling_size_MHz": 74.7, "highest_NQR_line_MHz": 22.4}, "Au": {"Vzz_1e21_V_per_m2": 14.0, "asymmetry": 0.23, "Vzz_axis": "at right angles to c", "isotope": "197Au", "quadrupole_coupling_size_MHz": 185, "highest_NQR_line_MHz": 93.4}}}, "ground_state": {"method": "r²SCAN", "program": "dft", "energy_above_hull_meV_per_atom": 63, "magnetic_order": "none"}, "notes_on_the_results": {"notes": ["By Löwdin's projections in the DFT code, Au's d orbitals hold 9.58 electrons, and dxy + dx²−y² − (dxz + dyz)/2 − dz² is +0.01, with z along the axis of Vzz. These counts move charge from anions to cations, so they compare only between sites with like neighbours, and to about 0.03 electron. A positive imbalance makes Vzz more positive, but uneven p orbitals, which aren't counted, often outweigh it.", "The gradient at Au is less sure than the known error says. Those of linear gold(I) were 11 to 38% too small, and those of square-planar gold(III) up to 1.9 mm/s off, most of all where the measured one is near zero.", "At Zr and Ru, a coarser mesh of k-points may change the gradient by up to a quarter, or by 0.04 × 10²¹ V/m² where it is small."]}, "run_times": {"this_property": ["r²SCAN single point with electric field gradients (4 atoms, 14,400 k-points): 2.9 min on 4 vCPUs (Intel Xeon).", "r²SCAN single point with electric field gradients on a coarser k-mesh as a check (4 atoms, 5,850 k-points): 42 s on 4 vCPUs (Intel Xeon).", "r²SCAN single point (4 atoms, 3,136 k-points): 17 s on 4 vCPUs (AMD EPYC).", "Together these used 15 vCPU-minutes."]}}